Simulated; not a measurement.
{"formula": "CaZn(AsO4)(OH)", "space_group": "P2_12_12_1", "property": "Seebeck coefficient against doping and temperature", "of": {"carriers": "electrons"}, "method": {"name": "Boltzmann equation at a constant relaxation time, on HSE06's bands with spin–orbit coupling, as our own script fitted them to its levels and r²SCAN's", "program": "The DFT code and BoltzTraP2 26.3.1", "known_error": "In our only tests with gaps over 1 eV in r²SCAN, on three oxides and TiCoSb, whose gaps reach 2.2 eV, it fell short of all 14 measured coefficients, typically by a third. Our checks add no k-points between the lines that a note describes, so a value can occasionally be off by several times what they show, above all where many bands cross near an edge, as in a supercell."}, "notes": ["Each mass is that of one parabolic band with as many electrons and the same conductivity or Seebeck coefficient.", "The values without an axis are for grains of all orientations side by side.", "While one sign of carrier conducts, the coefficient depends on how the relaxation time changes with energy, and not on its length. The second set of values has scattering in proportion to the density of states, which in doped crystals missed measurements by more, nearly always falling short, and sometimes had the wrong sign.", "The highest power factor is sought among the dopings of 10¹⁷ to 10²¹ per cm³ that give the coefficient the carriers' own sign, and leave the Fermi level within 0.5 eV of the gap.", "Doping only moves the Fermi level in the static crystal's bands, which is crude at 10²¹ per cm³. Phonon drag and polarons are left out, and whether the crystal can be so doped or so heated isn't calculated.", "The remaining notes are on the crystal's structure and ground state.", "The gap in r²SCAN is typically 20 to 30% too narrow, by our tests."], "caution": "Some of these results are doubtful; see the notes after them.", "values": {"net_doping_per_cm3": [1e+18, 1e+19, 1e+20, 1e+21], "seebeck_coefficient_microvolt_per_K": {"300 K": [-379, -191, -58, null], "600 K": [-470, -275, -108, null], "900 K": [-524, -327, -148, null]}, "seebeck_coefficient_with_scattering_by_density_of_states_microvolt_per_K": {"300 K": [-335, -151, -36, null], "600 K": [-422, -229, -73, null], "900 K": [-474, -278, -105, null]}, "seebeck_coefficient_by_axis_microvolt_per_K": {"a": {"300 K": [-379, -191, -58, null], "600 K": [-470, -275, -108, null], "900 K": [-524, -327, -148, null]}, "b": {"300 K": [-379, -191, -57, null], "600 K": [-469, -274, -108, null], "900 K": [-523, -327, -147, null]}, "c": {"300 K": [-379, -191, -58, null], "600 K": [-470, -276, -108, null], "900 K": [-524, -328, -148, null]}}, "conductivity_over_relaxation_time_1e18_per_ohm_m_s": {"300 K": [0.067, 0.67, 6.3, null], "600 K": [0.065, 0.65, 6.2, null], "900 K": [0.063, 0.63, 6.1, null]}, "conductivity_over_relaxation_time_by_axis_1e18_per_ohm_m_s": {"a": {"300 K": [0.072, 0.72, 6.8, null], "600 K": [0.07, 0.7, 6.7, null], "900 K": [0.068, 0.68, 6.5, null]}, "b": {"300 K": [0.064, 0.64, 6.0, null], "600 K": [0.062, 0.62, 5.9, null], "900 K": [0.06, 0.6, 5.8, null]}, "c": {"300 K": [0.065, 0.65, 6.2, null], "600 K": [0.063, 0.63, 6.1, null], "900 K": [0.062, 0.61, 5.9, null]}}, "fermi_level_above_the_conduction_band_bottom_eV": {"300 K": [-0.05, 0.02, 0.18, null], "600 K": [-0.15, -0.03, 0.17, null], "900 K": [-0.28, -0.09, 0.15, null]}, "conductivity_mass_in_electron_masses": {"300 K": [0.42, 0.42, 0.45, null], "600 K": [0.43, 0.43, 0.45, null], "900 K": [0.45, 0.45, 0.46, null]}, "seebeck_mass_in_electron_masses": {"300 K": [0.41, 0.41, 0.42, null], "600 K": [0.42, 0.42, 0.43, null], "900 K": [0.42, 0.42, 0.43, null]}, "highest_power_factor_over_relaxation_time_1e10_W_per_m_K2_s": {"300 K": 2.6, "600 K": 7.4, "900 K": 13}, "doping_at_that_power_factor_per_cm3": {"300 K": 2e+19, "600 K": 7e+19, "900 K": 1e+20}, "seebeck_coefficient_at_that_power_factor_microvolt_per_K": {"300 K": -131, "600 K": -134, "900 K": -135}, "gap_of_these_bands_eV": 4.87}, "structure": {"cell": {"a": 5.922, "b": 7.496, "c": 9.03}, "sites": [["Ca", "4a", 0.024, 0.1308, 0.1718], ["Zn", "4a", 0.242, 0.2647, 0.5064], ["H", "4a", 0.0218, -0.0059, 0.4796], ["As", "4a", 0.0172, 0.624, 0.6766], ["O", "4a", 0.0083, 0.1079, 0.4272], ["O", "4a", 0.0108, 0.9482, 0.9424], ["O", "4a", 0.0916, 0.793, 0.5623], ["O", "4a", 0.2309, 0.152, 0.7324], ["O", "4a", 0.2433, 0.6036, 0.791]], "relaxed_in": "r²SCAN", "starting_structure": "a measured one from the Crystallography Open Database"}, "ground_state": {"method": "r²SCAN", "program": "dft", "energy_above_hull_meV_per_atom": 0, "magnetic_order": "none"}, "notes_on_the_results": {"notes": ["The bands are r²SCAN's, corrected by a fit to HSE06's own levels at 36 k-points. Near the edges the fit misses a point that is left out of it by about 2 meV, on average.", "The bands have a gap of 4.87 eV, against a gap of 3.50 eV in r²SCAN with spin–orbit coupling.", "Within 0.3 eV of their bottom, the conduction bands have minima at Γ (one valley).", "The sums count the calculated bands' states within 1.2 eV of the band edges, with BoltzTraP2's limit on the Fermi function's argument (fd._FD_XMAX) set to 60. For the second set, our script finds the mean squared velocity at each energy in bins of 0.005 meV, on up to eight randomly shifted k-meshes.", "BoltzTraP2 interpolated the bands from 459 k-points that symmetry leaves distinct, and misses further points near the edges by about 1 meV. The crystal's lattice planes lie up to 9.0 Å apart, so each k-point near a band edge was put on a line of 16 across the zone, at right angles to those planes. As a check, the sums were repeated with lines of half as many, and with a Fourier series that is smoother from one line to the next, each time with other random shifts. That changes the given tables of Seebeck coefficients and conductivities by 3% or less, with a coefficient's size taken as at least 86 μV/K and at most 500.", "A null Seebeck coefficient at one doping is where the Fermi level would lie over 0.5 eV beyond the gap, which wasn't calculated."]}, "run_times": {"this_property": ["r²SCAN+SOC single point with band energies, 12 runs (36 atoms, 24 k-points): from 3.0 min (bands at 6 k-points) to 16 min (bands at 51 k-points) on 16 vCPUs, summing to 1.7 h.", "Gaussian-process model of a hybrid's correction to the bands, 3 runs: 1 s each on 4 vCPUs (AMD EPYC), summing to 3 s.", "HSE06+SOC single point with band energies, 5 runs (36 atoms, 12 k-points, bands at 6 k-points, light settings): 6.0 to 13 min each on 32 vCPUs, summing to 46 min.", "BoltzTraP2, band interpolation and Boltzmann transport, 3 runs (36 atoms, 28 bands): from 31 s (247 irreducible k-points) to 45 s (459 irreducible k-points) on 4 vCPUs (AMD EPYC), summing to 1.9 min.", "BoltzTraP2, band interpolation and search for valleys (36 atoms, 28 bands, 104 irreducible k-points): 3 s on 4 vCPUs (AMD EPYC).", "Together these used 53 vCPU-hours."]}}